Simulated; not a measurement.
{"formula": "TiNi2Cu", "space_group": "Pmmn", "property": "electric field gradients and quadrupole couplings", "method": {"name": "r²SCAN", "program": "our DFT code", "known_error": "In our tests on 74 crystals, 83 quadrupole couplings of various elements lay typically 10% from the measured ones, and within 25% four times in five, though small ones can be far off."}, "notes": ["The gradients are for atoms at rest. Vzz is the tensor's principal value of largest size. A coupling is the size of eQVzz/h, for the isotope's tabulated quadrupole moment Q (Stone, IAEA, INDC(NDS)-0833, 2021).", "The gradient at Ni is less sure than the known error says. In our repeats of gradients over 0.3 × 10²¹ V/m² that passed our other checks, our DFT code's and VASP's sizes differed by over a quarter at 17 of 48 sites of Ni and 12 of 44 of Ir, against 4% of all others.", "The remaining notes are on the crystal's structure and ground state.", "A real form can lie above another if it is made at high pressure or temperature. DFT can also misrank two forms, as r²SCAN puts rutile above anatase, and hcp Co above bcc."], "caution": "Some of these results are doubtful; see the notes after them.", "values": {"sites": {"Ti": {"Vzz_1e21_V_per_m2": 1.49, "asymmetry": 0.04, "isotope": "49Ti", "quadrupole_coupling_size_MHz": 8.92, "highest_NQR_line_MHz": 1.91}, "Ni": {"Vzz_1e21_V_per_m2": 0.74, "asymmetry": 0.39, "isotope": "61Ni", "quadrupole_coupling_size_MHz": 2.91, "highest_NQR_line_MHz": 1.49}, "Cu": {"Vzz_1e21_V_per_m2": 4.32, "asymmetry": 0.13, "Vzz_axis": "along b (towards a neighbouring Ti)", "isotope": "63Cu", "quadrupole_coupling_size_MHz": 23.0, "highest_NQR_line_MHz": 11.5}}}, "structure": {"origin_choice": 2, "cell": {"a": 4.19, "b": 5.14, "c": 4.382}, "sites": [["Ti", "2a", 0.25, 0.25, 0.1694], ["Ni", "4e", 0.25, 0.0012, 0.6737], ["Cu", "2b", 0.25, 0.75, 0.1918]], "relaxed_in": "r²SCAN", "starting_structure": "a calculated one from the Materials Project"}, "ground_state": {"method": "r²SCAN", "program": "our DFT code", "energy_above_hull_meV_per_atom": 23, "magnetic_order": "none"}, "notes_on_the_results": {"notes": ["By Löwdin's projections, Cu's d orbitals hold 9.68 electrons, and dxy + dx²−y² − (dxz + dyz)/2 − dz² is +0.03, with z along the axis of Vzz. These counts move charge from anions to cations, so they compare only between sites with like neighbours, and to about 0.03 electron. A positive imbalance makes Vzz more positive, but uneven p orbitals, which aren't counted, often outweigh it.", "At Ti and Ni, a coarser mesh of k-points may change the gradient by up to a quarter, or by 0.04 × 10²¹ V/m² where it is small.", "The remaining notes are on the crystal's structure and ground state.", "Another structure of this formula, one from the Materials Project in space group I4/mmm, lies 14 meV per atom below the crystal."]}, "run_times": {"this_property": ["Our DFT code, r²SCAN single point with electric field gradients, 2 runs (8 atoms): 11 s (1,980 k-points) and 26 s (4,004 k-points) on 16 vCPUs (AMD EPYC).", "Our DFT code, r²SCAN single point (8 atoms, 896 k-points): 35 s on 4 vCPUs (AMD EPYC).", "Together these used 12 vCPU-minutes."]}}